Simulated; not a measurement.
{"formula": "Ga4SbAs3", "space_group": "P-43m", "property": "lattice thermal conductivity", "of": {"temperature_K": 600}, "method": {"name": "the phonons' Boltzmann equation with three-phonon, four-phonon and isotope scattering, and wave-like tunnelling between branches, on forces from r²SCAN+rVV10", "program": "The DFT code, phono3py 4.13 and FourPhonon 1.3, with our own scripts for the force constants", "known_error": "In our test of r²SCAN near 300 K on 44 crystals that are bonded in three dimensions, it lay typically 13% above single crystals' measured values and 50% above polycrystals', and one in ten was off by a factor of 2."}, "notes": ["The conductivity is the ordered model's. Scattering by disorder is left out, so the disordered alloy's may be several times lower, above all where it mixes unlike masses.", "The conductivity is a mean over directions, for the perfect lattice as it is at 0 K, whether or not that survives to this temperature.", "The force constants were fitted to the forces in 78 randomly displaced supercells, with Born charges found by perturbation theory with r²SCAN.", "The strongest bonds set the cubic forces' share, which says little of a loosely held atom.", "The carriers' medians are weighted by the heat that each mode carries, and that of the free path needn't be the product of the other two. These medians follow whichever modes still carry the heat, so more scattering can raise them.", "Branches are counted from the lowest at each wavevector.", "The phonons' mesh has 1,331 wavevectors, and a listed mode's share of the heat is that of all its equivalent wavevectors together. The modes nearest Γ also stand for the longer waves that the mesh misses, so their shares, and those of the lowest frequencies, depend on the mesh. The four-phonon rates are sampled at random, so the lifetime and share of a mode that is scattered mostly that way can be far off.", "Tunnelling between branches is in the conductivity, and is left out of the shares of the heat and of the medians. Tunnelling isn't calculated again for any figure in grains, with one isotope or without four-phonon scattering.", "The grains' walls are taken to scatter every phonon.", "Wavevectors q are in the reciprocal axes of the conventional cell.", "The values leave out spin–orbit coupling.", "The remaining notes are on the crystal's structure and ground state.", "The ground state's two gaps alone don't show whether spin–orbit coupling has inverted the bands.", "With spin–orbit coupling a gap in r²SCAN+rVV10 is usually too narrow, unless the bands are inverted, so it needn't be nearer the real one than the gap without."], "caution": "The crystal's structure or ground state is in some doubt; see the notes after the results.", "structure": {"cell": {"a": 5.764}, "sites": [["Ga", "4e", 0.2584, 0.2584, 0.2584], ["Sb", "1a", 0, 0, 0], ["As", "3c", 0, 0.5, 0.5]], "relaxed_in": "r²SCAN+rVV10", "starting_structure": "an ordered model of a disordered alloy, made by putting other elements into a structure from the Materials Project or the Crystallography Open Database and relaxing it with the learned potential PET-OMat"}, "values": {"conductivity_W_per_m_K": 13, "isotopically_pure_conductivity_W_per_m_K": 13, "conductivity_in_100_nm_grains_W_per_m_K": 6.5, "lattice_thermal_diffusivity_mm2_per_s": 7.5, "isochoric_heat_capacity_MJ_per_m3_K": 1.7, "heat_carriers": {"median_free_path_nm": 120, "median_speed_km_per_s": 2.5, "median_lifetime_ps": 46, "percent_of_heat_capacity_that_carries_half_the_heat": 1.5}, "frequency_below_which_heat_is_carried_cm-1": {"50%": 50, "90%": 118}, "percent_of_heat_by_frequency_cm-1": {"0 to 20": 8, "20 to 40": 26, "40 to 60": 30, "60 to 80": 14, "80 to 100": 8, "100 to 120": 6, "120 to 140": 4, "140 to 160": 2, "over 160": 4}, "percent_of_heat_by_branch": {"1": 27, "2": 23, "3": 22, "4": 1, "5": 2, "6": 3, "7 to 24": 21}, "modes_that_carry_the_most_heat": [{"branch": 3, "at": "q = (1/11, 0, 0)", "equivalent_wavevectors": 6, "frequency_cm-1": 24, "speed_km_per_s": 4.5, "lifetime_ps": 200, "percent_of_heat": 5.8}, {"branch": 3, "at": "q = (1/11, 1/11, 0)", "equivalent_wavevectors": 12, "frequency_cm-1": 36, "speed_km_per_s": 4.7, "lifetime_ps": 87, "percent_of_heat": 4.8}, {"branch": 3, "at": "q = (2/11, 1/11, 0)", "equivalent_wavevectors": 24, "frequency_cm-1": 55, "speed_km_per_s": 4.3, "lifetime_ps": 46, "percent_of_heat": 3.4}, {"branch": 1, "at": "q = (1/11, 1/11, 0)", "equivalent_wavevectors": 12, "frequency_cm-1": 17, "speed_km_per_s": 2.2, "lifetime_ps": 270, "percent_of_heat": 3.3}, {"branch": 1, "at": "q = (2/11, 1/11, 0)", "equivalent_wavevectors": 24, "frequency_cm-1": 29, "speed_km_per_s": 2.7, "lifetime_ps": 97, "percent_of_heat": 2.8}, {"branch": 1, "at": "q = (1/11, 0, 0)", "equivalent_wavevectors": 6, "frequency_cm-1": 16, "speed_km_per_s": 3.0, "lifetime_ps": 180, "percent_of_heat": 2.3}, {"branch": 2, "at": "q = (1/11, 0, 0)", "equivalent_wavevectors": 6, "frequency_cm-1": 16, "speed_km_per_s": 3.0, "lifetime_ps": 180, "percent_of_heat": 2.3}, {"branch": 2, "at": "q = (1/11, 1/11, 0)", "equivalent_wavevectors": 12, "frequency_cm-1": 23, "speed_km_per_s": 3.1, "lifetime_ps": 96, "percent_of_heat": 2.3}], "heat_capacity_weighted_anharmonic_linewidth_percent_of_frequency": 1.4, "cubic_forces_at_classical_thermal_displacements_percent_of_harmonic": 24, "four_phonon_percent_of_heat_carrying_phonons_scattering": 19, "tunnelling_percent_of_conductivity": 2}, "ground_state": {"method": "r²SCAN+rVV10", "program": "dft", "energy_above_hull_meV_per_atom": 29, "magnetic_order": "none"}, "notes_on_the_results": {"notes": ["The conductivity would be 27% higher without four-phonon scattering, and 2% lower in the relaxation-time approximation.", "Our own correction for the longest sound waves, which phono3py's mesh samples poorly, gives 10% of the conductivity.", "A separate calculation of its harmonic spectrum, by frozen waves, found no imaginary mode at its own wavevectors.", "The remaining notes are on the crystal's structure and ground state.", "In r²SCAN+rVV10, a gap as narrow as this crystal's is often half the real one, or less."]}, "run_times": {"this_property": ["Drawing of randomly displaced supercells: 1 s on 4 vCPUs (AMD EPYC).", "r²SCAN+rVV10 single point, 82 runs: from 10 s (24 atoms, 3×3×3 k-mesh) to 1.7 min (40 atoms, 72 k-points) on 16 vCPUs, summing to 31 min.", "r²SCAN DFPT permittivity and Born charges with their ground state (8 atoms, 256 k-points, 256-point k-mesh for the density and further k-points of its own for the field's response): 22 s on 16 vCPUs (AMD EPYC).", "phono3py and FourPhonon, phonon Boltzmann transport with three-phonon scattering and randomly sampled four-phonon processes, after a fit of force constants to given forces (8 atoms, 1,331 three-phonon q-points): 66 s on 16 vCPUs (Intel Xeon).", "Together these used 8.7 vCPU-hours."]}}